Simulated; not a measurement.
{"formula": "BaErAgTe3", "space_group": "Cmcm", "property": "refractive index and optical absorption", "method": {"name": "r²SCAN+rVV10 by independent particles, moved to HSE06's gap, without excitons, local fields, phonons or spin–orbit coupling", "program": "our DFT code", "known_error": "We have no test with 4f electrons held in the core, and in our tests on 54 other crystals with direct gaps over 1.2 eV, it missed the refractive index measured below the gap by 3% on average."}, "notes": ["If p, d or f levels of Te form a band edge, spin–orbit coupling mixes them, which can brighten a weak or forbidden transition, though not one that parity forbids, and can shrink the spread between polarisations. The 4f electrons of Er are held in the core, so every transition from or to them is missing, and the real crystal can absorb light below these onsets.", "The onsets share the error of HSE06's gap. In our tests on 80 compounds of Cu or Ag, HSE06 missed the measured gap by 0.35 eV on average, and was usually too narrow.", "Coordinates of k are in the reciprocal axes of the conventional cell.", "The remaining notes are on the crystal's structure and ground state.", "Er is calculated as trivalent, with its 4f electrons held in the core, so their moment and levels are left out. Its PAW file is pslibrary's, regenerated with an added f projector that was set by agreement with VASP.", "r²SCAN+rVV10 puts Cu's and Ag's filled d levels too high, so such a compound's gap is typically 0.6 to 1.1 eV too narrow, and can close.", "With spin–orbit coupling a gap in r²SCAN+rVV10 is usually too narrow, so it needn't be nearer the real one than the gap without.", "The ground state's values with spin–orbit coupling are our DFT code's without it, plus the changes that VASP finds in r²SCAN, since our DFT code can't add it with our PAW files that hold 4f electrons in the core."], "caution": "Some of these results are doubtful; see the notes after them.", "structure": {"cell": {"a": 4.478, "b": 14.934, "c": 11.339}, "sites": [["Ag", "4c", 0, 0.4677, 0.25], ["Ba", "4c", 0, 0.7557, 0.25], ["Er", "4a", 0, 0, 0], ["Te", "4c", 0, 0.0792, 0.25], ["Te", "8f", 0, 0.3618, 0.0489]], "relaxed_in": "r²SCAN+rVV10", "starting_structure": "a calculated one from the Alexandria database"}, "values": {"refractive_index_at_long_wavelengths": 2.82, "electronic_permittivity": 7.95, "refractive_index_at_589_nm": 3.18, "refractive_index_at_589_nm_by_polarisation": {"along a": 3.18, "along b": 3.17, "along c": 3.2}, "birefringence_at_long_wavelengths": 0.068, "birefringence_at_589_nm": 0.022, "abbe_number": null, "onset_of_direct_absorption_at_1_per_μm_eV": 1.75, "onset_above_band_gap_eV": 0.43, "onset_of_direct_absorption_at_10_per_μm_eV": 2.99, "direct_absorption_at_589_nm_per_μm": 1.4, "efficiency_of_an_ideal_solar_cell_0.5_μm_thick_by_direct_absorption_percent": 17.0}, "ground_state": {"method": "r²SCAN+rVV10", "program": "our DFT code", "energy_above_hull_meV_per_atom": 0, "magnetic_order_without_4f_moments": "none"}, "notes_on_the_results": {"notes": ["Every transition is moved up by 0.34 eV, which makes the least direct gap 1.64 eV, as in HSE06. The band gap in HSE06 is 1.32 eV, and without phonons nothing is absorbed between the two.", "The transition across r²SCAN+rVV10's least direct gap, at the zone-boundary point k = (0, 1, 0), is weak: its Kane energy 2|p|²/m is 0.04 eV, as a mean over polarisations (0.00 along a, 0.00 along b and 0.11 along c). The first transition at that point whose mean Kane energy is 1 eV or more lies 1.50 eV higher.", "Some polarisation reaches 1 per μm at 1.70 eV, and at 2.54 eV all of them do, a spread of 0.84 eV. By axis, it is first reached at 1.70 eV along a, 2.07 eV along b and 2.54 eV along c.", "Up to 9 eV, the mean ε₂, smoothed by 0.1 eV, has peaks of 13 at 3.6 eV and 13 at 4.3 eV.", "Light of 589 nm lies above the direct gap, so the index there is the real part of a complex one, which we haven't tested and which can change fast with the wavelength. The mean index rises by 0.3093 from 656 to 486 nm, for an Abbe number of 7.1, which doesn't count, since the crystal absorbs at or near those wavelengths.", "Sunlight (AM1.5G) offers 35.5 mA/cm² above the band gap of 1.32 eV, of which a film 500 nm thick on a mirror, with no reflection at its front, absorbs 18.4 by direct transitions. With only the radiative loss of a perfect absorber with that gap, a film's efficiency would be 17.0%. With so indirect a gap a real film also absorbs with a phonon's help, as silicon does, and could be far more efficient.", "Spin–orbit coupling, which is left out, narrows the least direct gap by an estimated 0.20 eV, and may move the onsets by as much. The absorption at 589 nm could then be much stronger.", "The remaining notes are on the crystal's structure and ground state.", "The ground state's band edges weren't searched for again with spin–orbit coupling, so its gap with that may be too wide."]}, "run_times": {"this_property": ["Our DFT code, HSE06 single point with band energies (12 atoms, 48 k-points, bands at 1 k-point): 3.5 min on 16 vCPUs (Intel Xeon).", "Our DFT code, HSE06 single point (12 atoms, 48 k-points): 2.0 min on 16 vCPUs (AMD EPYC).", "Our DFT code, r²SCAN+rVV10 single point with independent-particle optics (12 atoms, 96 k-points, 174 bands, k·p interpolation between the k-points): 72 s on 4 vCPUs (AMD EPYC).", "Our DFT code, r²SCAN+rVV10 single point with independent-particle optics (12 atoms, 96 k-points, 1 k-point for the optics, 40 empty bands): 34 s on 4 vCPUs (AMD EPYC).", "Together these used 96 vCPU-minutes."]}}